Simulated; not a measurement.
{"formula": "YMgAlSe4", "space_group": "Imma", "property": "point defect", "of": {"defect": "Mg vacancy"}, "method": {"name": "r²SCAN+rVV10 supercell at one k-point, searched from several starting structures in PBEsol, corrected for its size, and set against HSE06's band edges", "program": "VASP 6.6.1, with our DFT code for the band edges and the permittivity, and pydefect 0.10.1 for the correction"}, "notes": ["Charges from +2 to −2 were calculated, in a supercell of 56 atoms whose images lie 11.1 Å apart. There, at one mean-value k-point, away from Γ, VASP relaxed 24 defect structures with PBEsol, and then, with r²SCAN+rVV10, the best at each charge that the defect held. A relaxation stops, often at its first step in the second functional, once it is predicted to gain under 4 meV more in the first or 8 meV in the second, and that gain is counted. One that runs out of steps may have up to 50 meV left. The size correction (after Kumagai and Oba) uses a static permittivity of 11.8 to 13.5 by axis."], "caution": "Some of these results are doubtful; see the notes after them.", "structure": {"cell": {"a": 7.867, "b": 7.874, "c": 11.121}, "sites": [["Y", "4c", 0.25, 0.25, 0.25], ["Mg", "4a", 0, 0, 0], ["Al", "4e", 0, 0.25, 0.619], ["Se", "8h", 0, 0.0065, 0.7524], ["Se", "8i", 0.2408, 0.25, 0.9963]], "relaxed_in": "r²SCAN+rVV10", "starting_structure": "a calculated one from the Alexandria database"}, "values": {"stable_charges": null, "transition_levels": null, "formation_energy_with_fermi_level_at_valence_band_top_eV": null, "formation_energy_with_fermi_level_in_mid_gap_eV": null}, "ground_state": {"method": "r²SCAN+rVV10", "program": "our DFT code", "energy_above_hull_meV_per_atom": 58, "magnetic_order": "none"}, "notes_on_the_results": {"notes": ["The band edges are HSE06's, by our DFT code, 1.4 eV apart. Aligned by the mean electrostatic potential, HSE06's valence-band top lies 0.32 eV below r²SCAN+rVV10's, and its conduction-band bottom 0.05 eV above r²SCAN+rVV10's, whose gap is 1.03 eV with the supercell's settings. Unless it is said below, a deep level stays put while those edges move, so its depth changes by that edge's shift.", "The defect's levels aren't settled, since at a charge of +2 the whole cell rearranged. Started from the same rearrangement, the perfect supercell gains nothing that matters in PBEsol, so the rearrangement is the defect's own, and reaches too far for this cell.", "The study goes on without counting those runs of the defect, so none of the numbers below is settled. As the Fermi level rises through the gap, the defect's charge goes from +2 to 0, then −1, then −2. (+2/0) lies 0.11 eV above the valence-band top and 1.28 eV below the conduction-band bottom. It takes more than one electron at once (negative U), and there the charge +1 lies 0.46 eV higher. (0/−1) isn't settled: it comes out 0.69 eV above the valence-band top and 0.71 eV below the conduction-band bottom, but would move towards the trapped hole's level by as much as that one is too deep. The crossing (0/−2) doesn't depend on that, and lies 0.79 eV above the valence-band top. (−1/−2) lies 0.89 eV above the valence-band top and 0.50 eV below the conduction-band bottom: its hole traps itself on a single Se (one with 1 Al, 1 Mg and 1 Y neighbours). That comes from the closed shell's own orbital, counted from the band edge, which avoids the self-interaction that spreads such a carrier. This level moves with that edge, so HSE06's shift is no part of its depth.", "At a charge of −2, its 6 nearest Se (at first 2.74 Å away) move about 0.05 Å outwards. At a charge of 0, its 6 nearest Se (at first 2.74 Å away) move by up to 0.3 Å inwards, and two Se have formed a bond of 2.40 Å. At a charge of +2, one Se atom nearby moves 2.3 Å, into the empty site, and then has 4 Se at 2.68 to 2.78 Å. At a charge of −1 the defect has the trapped hole. 66% of its orbital is on one Se, with 6% on another Se nearby. The first Se's bond to Al, of 2.34 Å, lengthens by 0.10 Å, its bond to Mg, of 2.71 Å, lengthens by 0.13 Å, and its bond to Y, of 2.77 Å, lengthens by 0.18 Å.", "Formation energy, not settled: 1.92 eV with the Fermi level in mid-gap (1.70 eV at the valence-band top and 0.72 eV at the conduction-band bottom), under the conditions of growth that favour the defect most, with a chemical potential, counted from the element at 0 K, of −2.71 eV for Mg, in equilibrium with solid MgSe from the Materials Project, solid Y₂Se₃ from the Materials Project and solid Y₈Se₁₅ (structure by analogy). Under the conditions that favour it least, it costs 1.47 eV more. These energies put the crystal 58 meV per atom above its competing phases of other formulas, so it is taken as level with them, which narrows the chemical potentials' range or fixes them.", "At a charge of +2 the defect can capture an electron from the conduction-band bottom, which frees 0.82 eV. Its luminescence isn't settled, since its levels aren't, so these numbers are only for information. The atoms then move, by 11.3 amu^½ Å in mass-weighted distance, and give 0.93 eV to phonons, which is more than that, so it gives off no light. Of that relaxation, 0.12 eV is the correction for the cell's size, mostly for the ions' polarisation beyond it. The motion and its forces are only those within the cell. By the forces that set off that motion, the phonons' mean energy is 12 meV, and so the Huang–Rhys factor is 77. The two states' parabolas cross 0.00 eV up, which is the classical barrier to capture without light. Any error in HSE06's gap passes into these energies. This capture is at the level (+2/+1), 0.58 eV above the valence-band top and 0.82 eV below the conduction-band bottom. That isn't among the levels above, since the state at a charge of +1 misses being stable by 0.46 eV where it comes nearest. In that state, with one unpaired electron and 66% of the atoms' spin on two Se, one Se atom nearby moves 2.1 Å towards the site, and then has 1 Se at 2.41 Å and 1 Y at 2.91 Å.", "At a charge of +2 and 0 at least one starting structure didn't settle, or rearranged the whole cell, and is left out. At a charge of 0 or above, the vacancy's holes can bond the anions around it in many ways. So further starting structures brought those anions together, or moved one towards the empty site. The most promising new structures, if any, were also relaxed in r²SCAN+rVV10, and count where it finds them clearly lower. A still lower one isn't ruled out. That near the valence-band top, and at so high a charge, (+2/0) may not lie in the gap at all, given the error of the correction for the cell's size. (+2/0) lies inside r²SCAN+rVV10's own valence band, and is in the gap only if it really stays put while that edge moves to HSE06's.", "These further numbers aren't settled. Another state at a charge of +2 isn't counted, since the whole cell rearranged. If it is counted, then by r²SCAN+rVV10's own states, at +2, +1, 0, −1 and −2, without the trapped one, (+2/0) lies 0.20 eV above the valence-band top.", "At a charge of +2 it has in effect become Se on Mg's site beside a vacancy of Se. No barrier to that change was calculated, so a plain vacancy may persist, with other levels. Only the nearest neighbours are listed, so longer bonds may be left out.", "The remaining notes are on the crystal's structure and ground state.", "At its size, the gap in r²SCAN+rVV10 is typically 20 to 40% too narrow, by our tests, and can be under half the real one."], "on_the_method": {"known_error": "This sort of defect wasn't checked systematically, but donors' levels deeper than 0.1 eV were 0.4 eV from measured ones on average, and anion vacancies' 0.6 eV; formation energies were 0.5 eV off for Schottky and Frenkel pairs, nearly all in halides, and a like calculation of neutral oxygen vacancies was 0.8 eV off."}}, "run_times": {"this_property": ["Our DFT code, r²SCAN single point, 2 runs (14 atoms): 8 s (3×3×3 k-mesh) and 18 s (5×5×5 k-mesh) on 4 vCPUs (AMD EPYC).", "Our DFT code, r²SCAN single point with band energies (14 atoms, 3×3×3 k-mesh, bands at 47 k-points): 10 s on 16 vCPUs (AMD EPYC).", "Our DFT code, r²SCAN single point with band energies, 2 runs (14 atoms): 11 s (3×3×3 k-mesh, bands at 5 k-points) and 13 s (4×4×4 k-mesh, bands at 4 k-points) on 4 vCPUs.", "Our DFT code, HSE06 single point (14 atoms, 48 k-points): 2.2 min on 16 vCPUs (Intel Xeon).", "Our DFT code, r²SCAN DFPT Γ-point phonons, permittivity and Born charges with their ground state (14 atoms, 72 k-points, further k-points of its own for the field's response): 60 s on 16 vCPUs (AMD EPYC).", "pydefect, finite-size charge corrections, 30 runs: 2 to 4 s each on 4 vCPUs (Intel Xeon), summing to 70 s.", "Its runs, timed or not, include those on the perfect crystal, and any on an element, but not those behind its hull of competing phases."]}}